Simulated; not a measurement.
{"formula": "TlAuI2Cl2", "space_group": "C2/c", "property": "Bader charges", "method": {"name": "r²SCAN+rVV10, with Bader's analysis of the density", "program": "our DFT code", "known_error": "In our tests on over 100 crystals, our DFT code's and VASP's mean charges of an element differed by 0.01 e in the median, and by about 0.3 e at most, in perchlorates, where our DFT code's match a calculation with all the electrons."}, "notes": ["A Bader charge is not an oxidation state: in a salt it's usually smaller, and in an alloy it also counts how the atoms share the space.", "Our own script averages the atoms' charges, and gives any maximum of the density on a bond between two like atoms of a non-metal or metalloid to those atoms.", "The values leave out spin–orbit coupling."], "caution": "The crystal's structure or ground state is in some doubt; see the notes after the results.", "values": {"mean_charges_e": {"Tl": 0.72, "Au": 0.45, "I": -0.14, "Cl": -0.44}, "mean_basin_volumes_Å3": {"Tl": 31.9, "Au": 21.5, "I": 40.6, "Cl": 29.6}}, "structure": {"cell": {"a": 12.378, "b": 6.567, "c": 9.858, "beta": 104.68}, "sites": [["Tl", "4e", 0, 0.152, 0.25], ["Au", "4c", 0.25, 0.25, 0], ["I", "8f", 0.2409, 0.0717, 0.6609], ["Cl", "8f", 0.0569, 0.2662, 0.9413]], "relaxed_in": "r²SCAN+rVV10", "starting_structure": "a calculated one, made by putting other elements into a structure from the Materials Project or the Crystallography Open Database and relaxing it with the learned potential PET-OMat"}, "ground_state": {"method": "r²SCAN+rVV10", "program": "our DFT code", "energy_above_hull_meV_per_atom": 21, "magnetic_order": "none"}, "notes_on_the_results": {"notes": ["The remaining notes are on the crystal's structure and ground state.", "In our tests on compounds of Rh, Ir, Pd, Pt or Au with oxygen or a halogen, so narrow a gap in r²SCAN+rVV10 was typically 45 to 65% narrower than HSE06's, which may itself be too wide."]}, "run_times": {"this_property": ["Our DFT code, r²SCAN+rVV10 single point with Bader charges (12 atoms, 108 k-points): 7 s on 16 vCPUs (AMD EPYC)."]}}